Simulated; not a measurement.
{"title": "Infrared bands before and after a step. H* + H* → H₂(g), with both atoms from the first of two neighbouring top atoms that aren't dimerised (SiH–H and GeH–H) on H-covered Si(001)-2×1", "sort": "recombinative desorption", "process": "epitaxy on Si from the vapour, or its doping, pretreatment or contamination", "equation": "H* + H* → H₂(g)", "surface": "H-covered Si(001)-2×1: rows of dimers, of which one in eight is opened into two units like those of the dihydride. Each dangling bond bears H. The site is two neighbouring top atoms that aren't dimerised (Si and Ge), which each bear H. Each also has an outer H. In this step both atoms leave the first. A later move of H from the second, which would give a monohydride dimer, wasn't sought. In the equation, * marks a group on the surface.", "series": [{"series": "recombinative desorption, as the site changes (reaction: H* + H* → H₂(g); crystal: Si; face: (001)-2×1; cover of the other sites: H; site's atoms: Si and Ge)", "what_changes": "the site", "here": "with both atoms from the first of two neighbouring top atoms that aren't dimerised (SiH–H and GeH–H)"}, {"series": "recombinative desorption, as the site's atoms change (reaction: H* + H* → H₂(g); crystal: Si; face: (001)-2×1; cover of the other sites: H; site: two neighbouring top atoms that aren't dimerised, of which only the first reacts)", "what_changes": "the site's atoms", "here": "with both atoms from the first of two neighbouring top atoms that aren't dimerised (SiH–H and GeH–H)"}, {"series": "recombinative desorption, as the reaction changes (crystal: Si; face: (001)-2×1; cover of the other sites: H; site: two neighbouring top atoms that aren't dimerised, of which only the first reacts; site's atoms: Si and Ge)", "what_changes": "the reaction", "here": "H* + H* → H₂(g), with both atoms from the first of two neighbouring top atoms that aren't dimerised (SiH–H and GeH–H)"}], "method": {"structures": "The slab has 7 atomic layers, and was built at the bulk's r²SCAN+rVV10 lattice constants. Its lowest two layers are held, as is the underside's ending of H. The top's reconstruction and cover were chosen, and weren't tested against others. A learned potential (or in a few steps a rule) proposed the step's product, and r²SCAN+rVV10 in our DFT code relaxed it and the surface before the step. Lower forms may exist. The periodic cell is 15.37 by 15.37 Å at 90°, with about 10 Å of vacuum along z. For this record each method relaxed all but the 64 held atoms again, in that same cell, by our quasi-Newton optimiser on VASP's forces, to 0.015 eV/Å unless a doubt says otherwise.", "dft": "Plane-wave PAW DFT in VASP 6.6.1, with a cutoff of 520 eV, the single k-point (0.25, 0.25), Gaussian smearing of 0.02 eV, a dipole correction, and no spin unless a note says so. A value is r²SCAN+rVV10's unless it names another method.", "vibrations": "Each method's force constants are from central differences of its forces, at ±0.03 Å, or ±0.015 Å for an H on C, N, O, F or another H. Only the atoms whose positions are listed move: the added and the reacting groups, some other groups whose bond to H the step stretches, shortens or turns, and some of the atoms that hold them. The others are held in place, and atoms that a translation of the slab relates share their constants.", "bands": "A band gathers nearby modes with one assignment, and gives their summed intensity and their mean wavenumber, weighted by the intensities of r²SCAN+rVV10's modes. Another method's modes, and those with every moving H replaced by D, are matched by overlap, and left out where that is poor. Modes under 300 cm⁻¹ aren't given, nor the slab's own, nor most that are dark because like groups move out of phase. A band's coupling is the kinetic energy that the held neighbours would have as free masses, as a share of its own. It's stated from 4%, where the band is less sure, and the band is left out from 8%, or from 30% for a ligand's own motion. Some that are given still lie among the slab's own phonons, and would mix with them.", "assignments": "Our code makes the assignments, by each bond's share of the potential energy and the bends' kinetic energies. Shares are rough for bends, and for bonds in a ring or a bridge, so a name with a share under half is unsure too. “On” lists a group's bonded neighbours, and a dash says nothing of a bond's order. Symmetric and antisymmetric compare a bridge's bonds to like atoms, and otherwise the like bonds of the atom that is named first. A force constant is the Cartesian one between the bond's two atoms, along the bond, and not a valence one.", "intensities": "An intensity is the usual double-harmonic one, per mole of cells, for only the named directions of the field. The normal one is from the slope of the whole cell's dipole, so it includes the slab's screening, and is that for a field in the vacuum. That slope is found from the forces in fields of ±0.1 V/Å. The in-plane one sums both directions, from PBEsol's Born charges by perturbation theory, with no dipole correction. These are rough on so few k-points, and what their sum misses zero by is taken off the slab's own heavy atoms. No in-plane one is given for a structure with spin, a gap under 0.5 eV or Born charges that failed our checks, where a band that looks weak may be strong for a field along the surface.", "anharmonicity": "“With anharmonicity” is an estimate for stretches of H, which takes each bond as a Morse oscillator whose exponent is from DFT's forces at ±0.06 Å, with one exponent for all of a carbon's H. It's rough for hydrogen-bonded groups."}, "known_errors": ["Against 31 measured bands of groups on semiconductors, r²SCAN+rVV10's wavenumbers (with anharmonicity for stretches of H, and otherwise harmonic) are a median 0.6% off, or 12 cm⁻¹, with 12 too high. 30 are within 6%, and the worst is 7% off. Of 23 differences of 20 cm⁻¹ or more between like bands, 23 have the right sign, and their median error is 30%. That passed our marks, which were a median of 2.5%, nine in ten within 6%, four signs in five, and differences to 50%.", "Intensities weren't checked on surfaces. In 21 measured bands of 8 small gases, r²SCAN+rVV10's are a median 18% off, and lie between 0.7 and 1.6 times the measured ones, which are themselves unsure by 10 to 20%.", "On 10 structures, letting one more shell of atoms move moved the bands above 1200 cm⁻¹ by a median of under 0.1% (at most 0.9%), and moved or split the lower ones by a median 0.7% (at most 7.4%). The former's intensities of over 10 km/mol changed by a median of under 1% (at most 87%).", "On 10 structures, a cutoff of 800 eV with finer grids (or on a metal a finer k-mesh and semicore shells) moved the bands above 1200 cm⁻¹ by a median 0.4% (at most 0.9%), and moved or split the lower ones by a median 0.2% (at most 2.1%). The former's intensities of over 10 km/mol changed by a median 3% (at most 25%).", "Wavenumbers are unscaled, and are for this one structure at rest, with its periodic images moving in phase. Overtones, Fermi resonances, line widths, temperature, other conformers and sites, and coupling to groups that are held are all left out."], "before_the_step": {"moving_atoms": "GeSiH₄", "modes_given": "11 of 18", "bands": [{"assignment": "Si–H stretch of SiH₂ on two Si", "at": "Si11", "modes": 1, "harmonic_per_cm": {"r²SCAN+rVV10": 2199, "rev-vdW-DF2": 2127, "PBEsol": 2120}, "with_anharmonicity_per_cm": 2120, "harmonic_with_D_per_cm": 1584, "bond_Å": {"r²SCAN+rVV10": 1.486, "rev-vdW-DF2": 1.498, "PBEsol": 1.502}, "force_constant_eV_per_Å2": 16.4}, {"assignment": "Si–H stretch of SiH₂ on two Si", "at": "Si11", "modes": 1, "harmonic_per_cm": {"r²SCAN+rVV10": 2162, "rev-vdW-DF2": 2091, "PBEsol": 2082}, "with_anharmonicity_per_cm": 2085, "harmonic_with_D_per_cm": 1550, "bond_Å": {"r²SCAN+rVV10": 1.493, "rev-vdW-DF2": 1.505, "PBEsol": 1.509}, "force_constant_eV_per_Å2": 15.9}, {"assignment": "Ge–H stretch of GeH₂ on two Si", "at": "Ge12", "modes": 1, "harmonic_per_cm": {"r²SCAN+rVV10": 2122, "rev-vdW-DF2": 2038, "PBEsol": 2051}, "with_anharmonicity_per_cm": 2044, "harmonic_with_D_per_cm": 1512, "normal_intensity_km_per_mol": {"r²SCAN+rVV10": 9.6, "rev-vdW-DF2": 8.3, "PBEsol": 9.2}, "in_plane_intensity_km_per_mol": {"PBEsol": 160}, "bond_Å": {"r²SCAN+rVV10": 1.53, "rev-vdW-DF2": 1.544, "PBEsol": 1.54}, "force_constant_eV_per_Å2": 15.6}, {"assignment": "Ge–H stretch of GeH₂ on two Si", "at": "Ge12", "modes": 1, "harmonic_per_cm": {"r²SCAN+rVV10": 2083, "rev-vdW-DF2": 1999, "PBEsol": 2003}, "with_anharmonicity_per_cm": 2004, "harmonic_with_D_per_cm": 1481, "normal_intensity_km_per_mol": {"r²SCAN+rVV10": 7.6, "rev-vdW-DF2": 8.2, "PBEsol": 7.6}, "in_plane_intensity_km_per_mol": {"PBEsol": 190}, "bond_Å": {"r²SCAN+rVV10": 1.538, "rev-vdW-DF2": 1.552, "PBEsol": 1.549}, "force_constant_eV_per_Å2": 14.9}, {"assignment": "scissor of SiH₂ on two Si", "at": "Si11", "modes": 1, "harmonic_per_cm": {"r²SCAN+rVV10": 911, "rev-vdW-DF2": 881, "PBEsol": 852}, "harmonic_with_D_per_cm": 657}, {"assignment": "scissor of GeH₂ on two Si", "at": "Ge12", "modes": 1, "harmonic_per_cm": {"r²SCAN+rVV10": 844, "rev-vdW-DF2": 814, "PBEsol": 796}, "harmonic_with_D_per_cm": 601}, {"assignment": "wag of SiH₂ on two Si", "at": "Si11", "modes": 1, "harmonic_per_cm": {"r²SCAN+rVV10": 657, "rev-vdW-DF2": 629, "PBEsol": 617}, "harmonic_with_D_per_cm": 498, "normal_intensity_km_per_mol": {"r²SCAN+rVV10": 0.0, "rev-vdW-DF2": 0.0, "PBEsol": 0.0}}, {"assignment": "twist of SiH₂ on two Si", "at": "Si11", "modes": 1, "harmonic_per_cm": {"r²SCAN+rVV10": 605, "rev-vdW-DF2": 580, "PBEsol": 577}, "harmonic_with_D_per_cm": 428, "normal_intensity_km_per_mol": {"r²SCAN+rVV10": 0.0, "rev-vdW-DF2": 0.0, "PBEsol": 0.0}}, {"assignment": "wag of GeH₂ on two Si", "at": "Ge12", "share_percent": 76, "mixed_with": "twist of GeH₂ on two Si (23%)", "modes": 1, "harmonic_per_cm": {"r²SCAN+rVV10": 588, "rev-vdW-DF2": 559, "PBEsol": 562}, "harmonic_with_D_per_cm": 422, "normal_intensity_km_per_mol": {"r²SCAN+rVV10": 0.0, "rev-vdW-DF2": 0.0, "PBEsol": 0.0}}, {"assignment": "twist of GeH₂ on two Si", "at": "Ge12", "share_percent": 76, "mixed_with": "wag of GeH₂ on two Si (23%)", "modes": 1, "harmonic_per_cm": {"r²SCAN+rVV10": 573, "rev-vdW-DF2": 549, "PBEsol": 553}, "harmonic_with_D_per_cm": 407, "normal_intensity_km_per_mol": {"r²SCAN+rVV10": 0.0, "rev-vdW-DF2": 0.0, "PBEsol": 0.0}}, {"assignment": "rock of SiH₂ on two Si", "at": "Si11", "mixed_with": "rock of GeH₂ on two Si (16%)", "coupling_percent": 5, "modes": 1, "harmonic_per_cm": {"r²SCAN+rVV10": 412, "rev-vdW-DF2": 400, "PBEsol": 380}, "harmonic_with_D_per_cm": 312, "normal_intensity_km_per_mol": {"r²SCAN+rVV10": 0.1, "rev-vdW-DF2": 0.1, "PBEsol": 0.1}}], "strongest_left_out_for_their_coupling": ["rock of GeH₂ on two Si"], "agreement": "rev-vdW-DF2's wavenumbers lie a mean 3.8% below r²SCAN+rVV10's, and it agrees on the order of 15 of 15 pairs of bands 20 to 200 cm⁻¹ apart. PBEsol's wavenumbers lie a mean 4.8% below r²SCAN+rVV10's, and it agrees on the order of 15 of 15 pairs of bands 20 to 200 cm⁻¹ apart.", "positions_Å": "Si11 7.55 7.69 13.85; Ge12 11.66 7.69 13.88; H145 6.17 7.69 14.41; H146 13.09 7.69 14.47; H161 8.49 7.69 15.00; H162 10.70 7.69 15.07"}, "after_the_step": {"moving_atoms": "GeH₂", "modes_given": "6 of 9", "bands": [{"assignment": "Ge–H stretch of GeH on two Si", "at": "Ge12", "modes": 1, "harmonic_per_cm": {"r²SCAN+rVV10": 2062, "rev-vdW-DF2": 1973}, "with_anharmonicity_per_cm": 1982, "harmonic_with_D_per_cm": 1468, "normal_intensity_km_per_mol": {"r²SCAN+rVV10": 23, "rev-vdW-DF2": 23}, "bond_Å": {"r²SCAN+rVV10": 1.542, "rev-vdW-DF2": 1.557}, "force_constant_eV_per_Å2": 15.0}, {"assignment": "antisymmetric stretch of H on Ge and Si", "at": "H162", "modes": 1, "harmonic_per_cm": {"r²SCAN+rVV10": 1487, "rev-vdW-DF2": 1410}, "harmonic_with_D_per_cm": 1053}, {"assignment": "bend of H on Ge and Si", "at": "H162", "share_percent": 75, "modes": 1, "harmonic_per_cm": {"r²SCAN+rVV10": 723, "rev-vdW-DF2": 695}, "harmonic_with_D_per_cm": 520, "normal_intensity_km_per_mol": {"r²SCAN+rVV10": 0.1, "rev-vdW-DF2": 0.0}}, {"assignment": "bend of H on Ge and Si", "at": "H162", "share_percent": 73, "mixed_with": "bend of GeH on two Si (26%)", "modes": 1, "harmonic_per_cm": {"r²SCAN+rVV10": 601, "rev-vdW-DF2": 572}, "harmonic_with_D_per_cm": 429, "normal_intensity_km_per_mol": {"r²SCAN+rVV10": 0.0, "rev-vdW-DF2": 0.0}}, {"assignment": "bend of GeH on two Si", "at": "Ge12", "share_percent": 74, "mixed_with": "bend of H on Ge and Si (26%)", "modes": 1, "harmonic_per_cm": {"r²SCAN+rVV10": 568, "rev-vdW-DF2": 544}, "harmonic_with_D_per_cm": 403, "normal_intensity_km_per_mol": {"r²SCAN+rVV10": 0.0, "rev-vdW-DF2": 0.0}}, {"assignment": "bend of GeH on two Si", "at": "Ge12", "modes": 1, "harmonic_per_cm": {"r²SCAN+rVV10": 490, "rev-vdW-DF2": 459}, "harmonic_with_D_per_cm": 347, "normal_intensity_km_per_mol": {"r²SCAN+rVV10": 0.1, "rev-vdW-DF2": 0.0}}], "agreement": "rev-vdW-DF2's wavenumbers lie a mean 4.8% below r²SCAN+rVV10's, and it agrees on the order of 5 of 5 pairs of bands 20 to 200 cm⁻¹ apart.", "positions_Å": "Ge12 11.12 7.69 13.74; H146 11.75 7.69 15.15; H162 9.50 7.69 14.39"}, "difference_spectrum": {"about": "r²SCAN+rVV10's harmonic spectrum of the moving groups alone, after the step less before, for a field along the normal, with Gaussian lines 20 cm⁻¹ wide at half height. These are its largest peaks above 980 cm⁻¹ that come from the bands given, each as the km/mol of one line of the same height. A band that only shifts makes a loss beside a gain, though one of the two can be too low or too weak to be listed. Gases aren't included. Nor are any groups that were held, whose intensities can change by as much or more, as an adsorbate screens or turns them.", "peaks": [{"per_cm": 2199, "mostly": "Si–H stretch of SiH₂ on two Si"}, {"per_cm": 2162, "mostly": "Si–H stretch of SiH₂ on two Si"}, {"per_cm": 2122, "loss": 9.6, "mostly": "Ge–H stretch of GeH₂ on two Si"}, {"per_cm": 2085, "loss": 6.9, "mostly": "Ge–H stretch of GeH₂ on two Si"}, {"per_cm": 2062, "gain": 23, "mostly": "Ge–H stretch of GeH on two Si"}, {"per_cm": 1487, "mostly": "antisymmetric stretch of H on Ge and Si"}]}, "notes": ["PBEsol gives no values after the step. It relaxed to another structure than r²SCAN+rVV10's, in which Si11–Ge12 formed, and Ge12–H162 parted."], "run_times": ["r²SCAN+rVV10 relaxation in VASP, after a rough warm-up in PBEsol, 2 runs (160 to 162 atoms): 1,000 to 1,104 s each on 32 vCPUs (AMD EPYC).", "r²SCAN+rVV10 force constants and dipole derivatives by finite differences in VASP, after a rough warm-up in PBEsol, 3 runs (160 to 162 atoms): 5,596 to 9,272 s each on 32 vCPUs (AMD EPYC).", "r²SCAN+rVV10 forces in two fields along the normal in VASP, after a rough warm-up in PBEsol, 2 runs (160 to 162 atoms): 723 to 1,149 s each on 32 vCPUs (AMD EPYC).", "rev-vdW-DF2 relaxation in VASP, after a rough warm-up in PBEsol, 2 runs (160 to 162 atoms): 1,117 to 1,210 s each on 16 vCPUs (AMD EPYC).", "rev-vdW-DF2 force constants and dipole derivatives by finite differences in VASP, after a rough warm-up in PBEsol, 2 runs (160 to 162 atoms): 6,310 to 12,278 s each on 16 vCPUs (AMD EPYC).", "rev-vdW-DF2 forces in two fields along the normal in VASP, after a rough warm-up in PBEsol, 2 runs (160 to 162 atoms): 977 to 1,017 s each on 16 vCPUs (AMD EPYC).", "PBEsol relaxation in VASP, after a rough warm-up in PBEsol, 2 runs (160 to 162 atoms): 536 to 4,039 s each on 16 vCPUs (AMD EPYC).", "PBEsol force constants and dipole derivatives by finite differences in VASP, after a rough warm-up in PBEsol, 2 runs (160 to 162 atoms): 2,955 to 5,387 s each on 16 vCPUs (AMD EPYC, Intel Xeon).", "PBEsol Born charges by perturbation theory in VASP, after a rough warm-up in PBEsol, 2 runs (160 to 162 atoms): 2,823 to 4,478 s each on 16 vCPUs (AMD EPYC, Intel Xeon).", "PBEsol forces in two fields along the normal in VASP, after a rough warm-up in PBEsol, 2 runs (160 to 162 atoms): 671 to 678 s each on 16 vCPUs (AMD EPYC)."]}